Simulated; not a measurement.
{"formula": "NaAuUTe3", "space_group": "Cmcm", "property": "refractive index and optical absorption", "method": {"name": "r²SCAN+rVV10 by independent particles, moved to HSE06's gap, without excitons, local fields, phonons or spin–orbit coupling", "program": "dft", "known_error": "We have no test on magnets, and in our tests on 54 other crystals with direct gaps over 1.2 eV, it missed the refractive index measured below the gap by 3% on average."}, "notes": ["Spin–orbit coupling, which is left out, splits a partly filled f shell, and may change the gap and this spectrum markedly.", "The onsets share the error of HSE06's gap. We have no test on such magnets, and in our tests on four magnetic dioxides of actinides HSE06 missed the measured gap by 0.3 eV on average.", "The remaining notes are on the crystal's structure and ground state.", "A partly filled 5f shell has several states in r²SCAN, and a calculation can end in one that is up to 0.1 eV per atom above the lowest, with another gap and another ranking of the magnetic orders.", "The ground state's moments on uranium are the spins alone, without the orbital moments that spin–orbit coupling brings. The real moments on uranium, and their order, may be quite different, or they may vanish.", "Without spin–orbit coupling, a narrow gap in r²SCAN+rVV10 of a compound of Sb, Te, Hg or Tl can be too wide as well as too narrow.", "r²SCAN+rVV10 can choose the wrong magnetic order, or give one to a crystal that really has none."], "caution": "Some of these results are doubtful; see the notes after them.", "structure": {"cell": {"a": 4.283, "b": 14.79, "c": 11.272}, "sites": [["Na", "4c", 0, 0.2275, 0.25], ["Au", "4c", 0, 0.5296, 0.25], ["U", "4a", 0, 0, 0], ["Te", "4c", 0, 0.91, 0.25], ["Te", "8f", 0, 0.3565, 0.5593]], "relaxed_in": "r²SCAN+rVV10", "starting_structure": "a calculated one from the Open Quantum Materials Database"}, "values": {"refractive_index_at_long_wavelengths": 3.07, "electronic_permittivity": 9.45, "refractive_index_at_589_nm": 3.43, "refractive_index_at_589_nm_by_polarisation": {"along a": 3.7, "along b": 3.5, "along c": 3.07}, "birefringence_at_long_wavelengths": 0.251, "birefringence_at_589_nm": 0.631, "abbe_number": null, "onset_of_direct_absorption_at_1_per_μm_eV": 1.53, "onset_above_band_gap_eV": 0.47, "onset_of_direct_absorption_at_10_per_μm_eV": 1.76, "direct_absorption_at_589_nm_per_μm": 12, "efficiency_of_an_ideal_solar_cell_0.5_μm_thick_by_direct_absorption_percent": 20.2}, "ground_state": {"method": "r²SCAN+rVV10", "program": "dft", "energy_above_hull_meV_per_atom": 8, "magnetic_order": "antiferromagnetic"}, "notes_on_the_results": {"notes": ["Every transition is moved up by 0.71 eV, which makes the least direct gap 1.30 eV, as in HSE06. The band gap in HSE06 is 1.06 eV, and without phonons nothing is absorbed between the two.", "The transition across r²SCAN+rVV10's least direct gap is forbidden or nearly so: its Kane energy 2|p|²/m is under 0.01 eV. The first transition at that point whose mean Kane energy is 1 eV or more lies 2.33 eV higher.", "Some polarisation reaches 1 per μm at 1.52 eV, and at 1.65 eV all of them do, a spread of 0.13 eV. By axis, it is first reached at 1.52 eV along a, 1.64 eV along b and 1.52 eV along c.", "Up to 8 eV, the mean ε₂, smoothed by 0.1 eV, has peaks of 7.8 at 2.6 eV, 10 at 3.7 eV, 11 at 4.8 eV and 7.8 at 6.7 eV.", "Light of 589 nm lies above the direct gap, so the index there is the real part of a complex one, which we haven't tested and which can change fast with the wavelength. The mean index rises by 0.3149 from 656 to 486 nm, for an Abbe number of 7.7, which doesn't count, since the crystal absorbs at or near those wavelengths.", "Sunlight (AM1.5G) offers 45.1 mA/cm² above the band gap of 1.06 eV, of which a film 500 nm thick on a mirror, with no reflection at its front, absorbs 28.9 by direct transitions. With only the radiative loss of a perfect absorber with that gap, a film's efficiency would be 20.2%. That is as uncertain as the absorption near the edge.", "The shift exceeds the gap that it corrects, so the strength of the absorption near the edge is uncertain. Where that absorption is strong, the index is uncertain too, even at long wavelengths. In a magnet one shift for all transitions is crude, and those within an ion's own shell, which colour many such crystals, are missing. With uranium, spin–orbit coupling could lower the edge by anything from almost nothing to about 1.2 eV, and no value from this spectrum is corrected for that. If p, d or f levels of Au, uranium and Te form a band edge, spin–orbit coupling mixes them, which can brighten a weak or forbidden transition, though not one that parity forbids, and can shrink the spread between polarisations. r²SCAN+rVV10 misplaces the f levels of uranium, so the transitions from or to them are unreliable.", "The remaining notes are on the crystal's structure and ground state.", "The ground state's band edges weren't searched for again with spin–orbit coupling, so its gap with that may be too wide."]}, "run_times": {"this_property": ["HSE06 single point with band energies, 2 runs (24 atoms, 12 k-points, bands at 7 k-points, spin-polarised): 77 min to 3.0 h each on 32 vCPUs (Intel Xeon).", "PBEsol+U single point, 2 runs (24 atoms, 4 k-points, spin-polarised): 43 s to 16 min each on 4 vCPUs (Intel Xeon).", "PBEsol+U search for the lowest filling of the orbitals (24 atoms, 4 k-points, spin-polarised, light settings): 8.4 min on 4 vCPUs (Intel Xeon).", "r²SCAN+rVV10 single point with independent-particle optics, with its SCF unconverged, 3 runs (24 atoms, 144 k-points, spin-polarised): from 11 min (1 k-point for the optics, 86 empty bands) to 38 min (173 empty bands) on 16 vCPUs (Intel Xeon), summing to 70 min.", "r²SCAN+rVV10 single point with independent-particle optics, 2 runs (24 atoms, 144 k-points, spin-polarised): 33 min (1 k-point for the optics, 86 empty bands) and 88 min (173 empty bands, k·p interpolation between the k-points) on 32 vCPUs (Intel Xeon).", "Together these used 221 vCPU-hours."]}}